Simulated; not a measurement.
{"property": "capture of carriers at a defect's level", "host": "silicon", "formula": "Si", "space_group": "Fd-3m", "defect": "Ge on a site of Si next to an interstitial Cl", "symbol": "Ge_Si–Cl_i", "level": "(+1/0)", "series": ["Capture at the levels of Ge_Si–Cl_i in silicon", "Capture at the (+1/0) level of Ge_Si in silicon, alone and with a neighbouring defect", "Capture at the (+1/0) level of Cl_i in silicon, alone and with a neighbouring defect"], "method": "Every value is calculated by DFT, and not measured, in our plane-wave PAW DFT code. Each is under its method's name: the screened hybrid HSE06; DD-r²SCAN, which is r²SCAN with a share of 1/ε∞ = 0.089 of unscreened exact exchange; the middle-range hybrid HISS; or plain r²SCAN, whose gap is too narrow. The cell has 216 sites, on r²SCAN's lattice, with a shifted 2×2×2 k-mesh and smooth cutoffs centred on 390 eV (HSE06 and HISS) and 360 eV (DD-r²SCAN and r²SCAN). Each charge's start came from a search of many sites, shapes and spins in r²SCAN and HSE06, on an earlier build. HSE06 relaxed those starts. To find two states that a downhill path joins, one charge's structure is then given the other charge and relaxed. Each method relaxed both states at those spins, and followed each along the line through the minima, with closed shells kept unpolarised. Lower electronic states were searched for at both minima's structures, and not at the other points. The points take a looser SCF tolerance than the default, which moved a test's energy by under 0.2 meV. Where the carrier leaves its orbital on the defect, the difference of the two curves is extended as a straight line. Levels have Kumagai and Oba's correction (Phys. Rev. B 89, 195205), and count from that method's own band edges. Cross-sections follow Alkauskas, Yan and Van de Walle (Phys. Rev. B 90, 075202), on each method's anharmonic curves. All take HSE06's electron–phonon coupling with the bands within 26 meV of the edge, uncorrected for the cell's charge, and a point charge's Sommerfeld factor at HSE06's harmonic mean mass. That analysis is by our own code. There is no spin–orbit coupling, dispersion term, vibrational entropy or narrowing of the gap by vibrations.", "lab_check": {"result": "This kind missed most of the marks that were set before it was compared with measurements. Only its levels passed. The figures are HSE06's, mostly for Si, Ge and GaN, and no gate oxide or silicon nitride was checked.", "levels": "Passed in HSE06 and DD-r²SCAN, and missed in the other two. 55 of 57 were found, and missed by 0.13 eV on average (10% of the gap), and by up to 0.67. DD-r²SCAN's missed by 0.13, HISS's by 0.18 and r²SCAN's by 0.28. Differences within a host missed by 0.14 eV, which is 90% of their mean size, though those over 0.2 eV had the right sign in 93% of pairs. The only three in oxides (Ga₂O₃ and ZnO) were all about 0.4 eV too shallow (34 to 71% of their depth). HSE06's gaps of GaN and AlN are 8% too narrow, and the other hybrids' 5 to 16% too wide. Oxides' gaps may be further off.", "relaxation_energies": "Missed. 20 were too large by 0.17 eV on average (53% of the measured mean), as an offset and not a factor, and the other hybrids' were larger still. In GaN about 0.07 eV of that comes from how the measured ones are defined. Changes within a host were good to 28%, and those over 0.1 eV had the right sign in 96% of pairs. Ten phonon energies were 37% too low, largely as they leave out the ions beyond the cell.", "light": "Missed. All 16 energies were too low, by 0.45 eV on average (17%; DD-r²SCAN's missed by 12% and HISS's by 11%) and by up to 1.3 in ZnO, though changes over 0.2 eV within a host all had the right sign. Ten widths in GaN were within 11% on average, but their order was unreliable.", "cross_sections": "Missed badly. 30 of 44 got a value. The 16 that release under three times their relaxation energy were off by a median factor of 10, and by up to 10⁵. The other 14 were off by a median factor of about 6,000, and by up to 10¹⁰ or more, nearly all too low, as were all 7 at attractive centres.", "barriers": "Missed. The cross-sections' own had a value for only 11, which missed by 0.02 eV on average, or as much as their size. Of the 16 classical barriers on the curves, 8 were under 0.1 eV, and the rest were 0.12 to 2.3 eV. So a high barrier or a small cross-section here doesn't show that the real capture is slow."}, "known_error": "A random sample, of 69 levels of 25 defects, was repeated in HSE06 in a cell about twice as large, at one k-point. In gaps over 2 eV the levels moved by 0.3% of the gap on average, the relaxation energies by 1.5% of their mean and the barriers by 5% of theirs. In narrower gaps those were 1.3%, 7% and 27%, the last mostly in a few cases. Cross-sections typically moved under twofold, but at worst by over 10⁵ (in Ge). By the later, fuller set of those repeats, about one in nine distances between the minima, and one in seven Huang–Rhys factors, moved by 10% or more. Searching 26 crossings in all coordinates changed their barriers by about 20% of their mean, and lowered 5 by over 0.1 eV. In a small cell, VASP's HSE06 repeated 172 sums of the two relaxation energies to 0.3% of their mean in the wider gaps, and to 0.5% in the narrower. In one more it ended in another electronic state, and was 55% higher. A barrier that rests on an extended curve is rough. Searching 61 defects again, with three times the random moves, found a lower state at 7 of their 183 stable charges (4%).", "definitions": "Q is the mass-weighted distance along the straight line from the higher charge's minimum (x = 0) to the lower's (x = 1). A charge's relaxation energy is its energy at the other's structure above its own minimum. Its phonon energy is from the cell's curvature along Q about that minimum, and its Huang–Rhys factor counts the phonons in its relaxation. A barrier on the curves is the least classical energy at which the two states meet, with the carrier at its band's edge. Tunnelling or a crossing off the line can make a real activation energy far lower, and a repulsive centre's field adds to it. Marcus's is (released − λ)²/4λ, for the mean relaxation energy λ, where the two are within twofold. A capture is inverted if it releases more than the final charge's relaxation energy. Light's energies are vertical ones, between the level and that band's edge. They're given where they lie in the gap and both charges keep the carrier on the defect, and don't show that it glows. A width is at half height, for a Gaussian. It takes one vibration along the line for all those in the cell, and so is narrower than they would give wherever soft and stiff ones both take part. A cross-section is for direct capture by many phonons alone, into one final structure, and is the coefficient over √(3kT/m), with the density-of-states mass. It leaves out capture through excited or hydrogen-like states, other vibrations, Auger capture and light, so a real one can be far larger. The carrier is taken to be in its band, though many oxides trap holes by themselves. A host's atom between the sites, with an empty site beside it, has sometimes just swung aside by about 1 Å, with its bonds whole. A small v is a vacancy.", "notes_with_values_in_HSE06_unless_they_name_another_method": ["Some of these results are doubtful; see the notes after them."], "band_gap_eV": {"HSE06": 1.14, "DD-r²SCAN": 1.15, "HISS": 1.42, "r²SCAN": 0.77}, "level_above_valence_band_eV": {"HSE06": 1.09, "DD-r²SCAN": 1.03, "HISS": 1.37, "r²SCAN": 0.74}, "distance_between_the_minima_u½Å": {"HSE06": 1.2, "DD-r²SCAN": 1.52, "HISS": 3.84, "r²SCAN": 0.5}, "longest_move_of_an_atom_Å": {"HSE06": 0.16, "DD-r²SCAN": 0.21, "HISS": 0.54, "r²SCAN": 0.05}, "states": [{"charge": 1, "net_spin_μB": 0, "structure_in_HSE06": "One Cl lies between the sites, with 2 Si at 2.14 Å. One Ge lies on a 4-fold site of Si, with 4 Si at 2.36 to 2.41 Å. Those two atoms are 3.31 Å apart. Of the host's other atoms, these have drawn apart: Si–Si from 2.36 to 3.94 Å.", "relaxation_energy_eV": {"HSE06": 0.09, "DD-r²SCAN": 0.15, "HISS": 0.25, "r²SCAN": 0.02}, "phonon_energy_meV": {"HSE06": 24, "DD-r²SCAN": 25, "HISS": 15, "r²SCAN": 28}, "Huang_Rhys_factor": {"HSE06": 3.8, "DD-r²SCAN": 6.0, "HISS": 17.0, "r²SCAN": 0.81}}, {"charge": 0, "net_spin_μB": 1, "structure_in_HSE06": "One Cl lies between the sites, with 2 Si at 2.13 to 2.23 Å. One Ge lies on a 4-fold site of Si, with 4 Si at 2.37 to 2.40 Å. Those two atoms are 3.36 Å apart. Of the host's other atoms, these have drawn apart: Si–Si from 2.36 to 4.08 Å.", "relaxation_is_a_rough_one_from_an_extended_curve_in": "DD-r²SCAN and HISS", "relaxation_energy_eV": {"HSE06": 0.02, "DD-r²SCAN": 0.06, "HISS": 0.12, "r²SCAN": 0.02}, "phonon_energy_meV": {"HSE06": 11, "DD-r²SCAN": 13, "HISS": 11, "r²SCAN": 23}, "Huang_Rhys_factor": {"HSE06": 2.0, "DD-r²SCAN": 4.7, "HISS": 11.0, "r²SCAN": 0.72}}], "electron_capture": {"reaction": "Ge_Si–Cl_i(+1) + e⁻ → Ge_Si–Cl_i(0)", "centre": "attractive", "energy_released_eV": {"HSE06": 0.05, "DD-r²SCAN": 0.12, "HISS": 0.05, "r²SCAN": 0.03}, "barrier_rests_on_an_extended_curve_in": "HSE06, DD-r²SCAN, HISS and r²SCAN", "barrier_on_the_curves_eV": {"HSE06": 0.03, "DD-r²SCAN": 0.02, "HISS": 0.01, "r²SCAN": 0.01}, "Marcus's_barrier_eV": {"r²SCAN": 0.0}, "absorbed_light_that_frees_the_carrier_eV": {"HSE06": 0.15, "DD-r²SCAN": 0.27, "HISS": 0.3, "r²SCAN": 0.06}, "no_cross_section": "No usable electron–phonon coupling was obtained."}, "hole_capture": {"reaction": "Ge_Si–Cl_i(0) + h⁺ → Ge_Si–Cl_i(+1)", "centre": "neutral", "energy_released_eV": {"HSE06": 1.09, "DD-r²SCAN": 1.03, "HISS": 1.37, "r²SCAN": 0.74}, "barrier_rests_on_an_extended_curve_in": "HSE06, DD-r²SCAN, HISS and r²SCAN", "barrier_on_the_curves_eV": {"HSE06": "0.9 to 1.8, by where the extension begins", "DD-r²SCAN": "0.7 to 1.2, by where the extension begins", "HISS": "over 2.5", "r²SCAN": "1.5 to over 2.5, by where the extension begins"}, "Marcus's_barrier_eV": {"r²SCAN": "over 2.5"}, "emitted_light_eV": {"HSE06": 0.99, "DD-r²SCAN": 0.88, "HISS": 1.12, "r²SCAN": 0.72}, "its_width_at_0_K_eV": {"HSE06": 0.15, "DD-r²SCAN": 0.18, "HISS": 0.13, "r²SCAN": 0.06}, "absorbed_light_that_frees_the_carrier_eV": {"HSE06": 1.11, "r²SCAN": 0.76}, "no_cross_section": "The curves give none."}, "agreement_between_methods": {"the_level_lies": {"in the gap's upper half": "HSE06, DD-r²SCAN, HISS and r²SCAN"}, "the_electron's_capture_is": {"inverted": "HSE06, DD-r²SCAN and r²SCAN", "not inverted": "HISS"}, "the_hole's_capture_is": {"inverted": "HSE06, DD-r²SCAN, HISS and r²SCAN"}, "range_of_λ_among_the_hybrids_as_percent_of_its_mean": 111}, "atoms_in_HSE06": {"orbital_that_takes_the_carrier": "By Löwdin's projections at x = 0.5 and one k-point, which can make like atoms differ, it has 12% on Si2 (mostly p) and 7% on Si1 (mostly p), and 29% on the half of the atoms that is furthest from the defect.", "bonds_and_near_distances_that_change_most_Å_from_+1_to_0": ["Si2–Cl1 2.142 → 2.235", "Si9–Si7 2.394 → 2.377", "Si13–Si7 2.373 → 2.360", "Si12–Si14 2.356 → 2.347", "Si6–Si10 2.394 → 2.385", "Si11–Si8 2.374 → 2.365"], "columns": "atom | place at x = 0, in Å from the defect's middle | move to x = 1, in Å | moments at x = 0 and 1, in μB", "nearest_atoms": ["Ge1 | 1.40 0.35 -0.81 | -0.02 0.01 0.01 | 0.00 0.01", "Cl1 | -1.40 -0.35 0.81 | -0.02 -0.04 0.09 | 0.00 0.01", "Si1 | 0.33 -1.49 0.26 | -0.02 0.02 0.01 | 0.00 0.04", "Si2 | -1.92 0.85 2.51 | -0.10 0.09 0.09 | 0.00 0.14", "Si3 | 2.73 -1.05 -2.17 | -0.01 0.01 0.01 | 0.00 0.01", "Si4 | 2.64 1.74 0.70 | 0.00 0.01 0.00 | 0.00 0.01", "Si5 | -0.16 1.72 -2.03 | 0.00 0.01 -0.01 | 0.00 0.00", "Si6 | -1.41 -2.59 -0.90 | -0.01 0.02 0.01 | 0.00 0.01", "Si7 | -3.06 1.96 0.75 | 0.01 -0.01 -0.03 | 0.00 0.04", "Si8 | -2.97 -0.95 3.56 | -0.01 -0.01 0.00 | 0.00 0.04", "Si9 | -4.19 0.39 -0.65 | 0.00 0.00 -0.01 | 0.00 0.01", "Si10 | -2.81 -1.01 -2.04 | 0.00 0.00 0.00 | 0.00 0.01", "Si11 | -4.17 -2.31 2.03 | 0.00 -0.01 0.01 | 0.00 0.01", "Si12 | -0.08 1.83 3.49 | 0.00 -0.01 -0.01 | 0.00 0.04", "Si13 | -1.50 3.10 -0.63 | 0.00 0.00 -0.01 | 0.00 0.01", "Si14 | -1.51 3.15 4.81 | 0.01 -0.01 -0.01 | 0.00 0.03"]}, "curves_in_HSE06": {"columns": "x | Q in u½Å | the cell's energy in eV above its own minimum, of Ge_Si–Cl_i(+1) | of Ge_Si–Cl_i(0). Brackets mark a point that the curve leaves out, as one charge's electrons are changing their state there or before it, and a dash one that wasn't obtained.", "points": ["-4.56 | -5.45 | 2.580 | (2.629)", "-3.40 | -4.07 | 1.406 | (1.468)", "-2.32 | -2.77 | 0.624 | (0.689)", "-1.21 | -1.45 | 0.158 | (0.218)", "0.00 | 0.00 | 0.000 | 0.023", "0.25 | 0.30 | 0.006 | 0.011", "0.50 | 0.60 | 0.024 | 0.005", "0.75 | 0.90 | 0.053 | 0.001", "1.00 | 1.20 | 0.091 | 0.000", "2.88 | 3.44 | 0.651 | 0.129", "4.76 | 5.69 | (1.567) | 0.691", "6.08 | 7.27 | (2.389) | 1.402", "7.69 | 9.20 | – | 2.558"]}, "host_crystal": {"primitive_cell_Å": ["0.0000 2.7221 -2.7221", "-2.7221 -2.7221 0.0000", "0.0000 2.7221 2.7221"], "supercell_matrix": [[-3, -6, -3], [-3, 0, 3], [-3, 0, -3]], "nearest_image_Å": 16.3, "means_over_directions_in_HSE06": {"optical_permittivity": 11.22, "static_permittivity": 11.2}, "masses_of_one_band_and_valley_in_HSE06": {"electron": {"density_of_states": 0.32, "harmonic_mean": 0.26}, "hole": {"density_of_states": 0.57, "harmonic_mean": 0.22}}}, "notes_on_the_results": {"notes_with_values_in_HSE06_unless_they_name_another_method": ["In the search for starts this pair at 0 lay above its separated parts at every Fermi level, so there it isn't bound, and would last only while they can't move.", "In HSE06 and r²SCAN the carrier's orbital reaches across much of the cell, so its values may depend on the cell's size.", "In DD-r²SCAN the range of the hole's barrier includes an extension from a point at which two orbitals seem to mix, which tends to be too high.", "In HISS an atom ended over 0.25 Å from its start, so the values are for another structure than HSE06's."]}, "run_times": ["HSE06 relaxation and search for lower electronic states in our DFT code, 3 runs (217 atoms): 35 to 77 s each on one H100.", "HSE06 in our DFT code: both charges' relaxations, the points of both curves, and the searches for lower electronic states (217 atoms): 403 s on one H100.", "HSE06 relaxation of the perfect supercell, and band edges in the primitive cell, in our DFT code (216 atoms): 16 s on one H200.", "HSE06 electron–phonon couplings with the band edges in our DFT code (217 atoms): 263 s on one H100.", "DD-r²SCAN in our DFT code: both charges' relaxations, the points of both curves, and the searches for lower electronic states (217 atoms): 480 s on one H100.", "DD-r²SCAN relaxation of the perfect supercell, and band edges in the primitive cell, in our DFT code (216 atoms): 19 s on one H200.", "HISS in our DFT code: both charges' relaxations, the points of both curves, and the searches for lower electronic states (217 atoms): 541 s on one H100.", "HISS relaxation of the perfect supercell, and band edges in the primitive cell, in our DFT code (216 atoms): 29 s on one H200.", "r²SCAN in our DFT code: both charges' relaxations, the points of both curves, and the searches for lower electronic states (217 atoms): 3,090 s on 32 vCPUs (AMD EPYC 9755).", "r²SCAN relaxation of the perfect supercell, and band edges in the primitive cell, in our DFT code (216 atoms): 34 s on 32 vCPUs (AMD EPYC)."]}